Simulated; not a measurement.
{"formula": "K3PbRh3O8", "space_group": "R-3m", "property": "spin–orbit splittings at the band edges", "method": {"name": "r²SCAN with spin–orbit coupling", "program": "dft", "known_error": "In our tests on 11 semiconductors with no atom heavier than tellurium, r²SCAN's split-off energies were typically 5% under the measured ones (in Carrier and Wei, arXiv:cond-mat/0403409), while its gaps are usually too narrow, and its spin splittings have had only one test against measurement (Sakano et al., arXiv:1205.3005)."}, "notes": ["The bands, and so the gap, were made self-consistent with spin–orbit coupling, with no atom moved.", "The crystal has an inversion, which with time reversal keeps every level twofold, so no band's spins are split.", "Coordinates of k are in the reciprocal axes of the conventional cell.", "The remaining notes are on the crystal's structure and ground state.", "In our tests on compounds of Rh, Ir, Pd, Pt or Au with oxygen or a halogen, the gap in r²SCAN was typically 30 to 50% narrower than HSE06's, which may itself be too wide."], "values": {"r²SCAN_gap_without_the_coupling_eV": 1.51, "r²SCAN_gap_with_the_coupling_eV": 1.51, "valence_top_at": "zone-boundary point k = (0, 0.5, 1)", "conduction_bottom_at": "Γ", "valence_spin_splitting_meV": 0, "valence_spin_splitting_coefficient_α_eV_Å": 0, "conduction_spin_splitting_meV": 0, "conduction_spin_splitting_coefficient_α_eV_Å": 0}, "structure": {"cell": {"a": 6.375, "c": 17.827}, "sites": [["K", "9d", 0.5, 0, 0.5], ["Pb", "3a", 0, 0, 0], ["Rh", "9e", 0.5, 0, 0], ["O", "6c", 0, 0, 0.2775], ["O", "18h", 0.1554, 0.8446, 0.608]], "relaxed_in": "r²SCAN", "starting_structure": "a calculated one from the Alexandria database"}, "ground_state": {"method": "r²SCAN", "program": "dft", "energy_above_hull_meV_per_atom": 34, "magnetic_order": "none"}, "notes_on_the_results": {"notes": ["Without the coupling, neither edge is a threefold level that lies clear of the other bands, so no split-off energy is given."]}, "run_times": {"this_property": ["r²SCAN+SOC single point with band energies (15 atoms, 4×4×4 k-mesh, with a search for the band edges over many further k-points): 17 s on 16 vCPUs (Intel Xeon)."]}}